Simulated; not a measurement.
{"formula": "Ba2YCu3O7", "space_group": "Pmmm", "property": "relaxed structure and formation energy", "method": {"name": "r²SCAN", "program": "dft", "known_error": "On oxides and halides in our tests, it missed measured formation enthalpies by 0.07 eV per atom and volumes by 1% on average. Its competing phases and elements may have used one too. Put on one zero, their energies agreed within 0.13 meV per atom in nine of ten, but about one magnetic run in fifty ended in another state."}, "notes": ["A learned potential took the relaxation's first steps, and DFT finished it. No distortion of lower symmetry was looked for, except any that an order of spins or orbitals brings, so the crystal may be unstable against one.", "The hull is built from a list of measured and predicted phases of these elements, in the same method. Most of those were relaxed by a learned potential and then loosely by DFT, which in a few left the potential's cell as it was.", "In our tests the cohesive energies of 22 transition metals missed by 0.4 eV per atom on average, and a compound carries its elements' errors in proportion.", "The states at the Fermi level are averaged over about 0.1 eV.", "A label such as Cu1 counts that element's sites, in the structure's order.", "The formation energy is relative to bcc Ba, hcp Y (ferromagnetic in r²SCAN, unlike the real metal; the moments lower that metal by about 40 meV per Y atom), fcc Cu and O₂ molecules.", "Our list of phases has no other structure of this formula, so none was compared.", "Without a U, r²SCAN can turn an insulating oxide or halide with moments into a metal.", "r²SCAN can give a metal moments that are too large, or that the real one lacks, and can choose the wrong order."], "values": {"formation_energy_eV_per_atom": -2.057, "energy_above_hull_meV_per_atom": 9, "cohesive_energy_eV_per_atom": 5.12, "band_gap_eV": 0.0, "states_at_fermi_level_per_eV_per_atom": 0.19, "unenhanced_sommerfeld_coefficient_mJ_per_K2_per_mol_of_atoms": 0.46, "density_g_per_cm3": 6.43, "volume_Å3_per_atom": 13.23, "magnetic_order": "antiferromagnetic", "kind_of_order_is_decided_in_this_method": true, "net_moment_μB_per_formula_unit": 0.0, "dimensions_of_bonding": 3, "is_polar": false, "nearest_neighbours_Å": {"Cu–O": 1.85, "Y–O": 2.38, "Ba–O": 2.73}, "neighbours": {"Ba": "10 O at 2.73 to 2.99 Å", "Y": "8 O (4 at 2.38 and 4 at 2.40 Å) [YO₈ cube]", "Cu1": "4 O (2 at 1.85 and 2 at 1.93 Å) [CuO₄ square]", "Cu2": "5 O (2 at 1.93, 2 at 1.95 and 1 at 2.28 Å) [CuO₅ square pyramid]", "O1": "2 Cu at 1.93 Å (180° apart) and 4 Ba at 2.85 Å", "O2 and O3": "2 Cu at 1.93 to 1.95 Å (164° apart), 2 Y at 2.38 to 2.40 Å and 2 Ba at 2.97 to 2.99 Å", "O4": "2 Cu at 1.85 and 2.28 Å (180° apart) and 4 Ba at 2.73 Å"}, "shortest_distances_of_other_pairs_Å": {"Y–Cu": 3.2, "Ba–Cu": 3.38, "Cu–Cu": 3.39, "Ba–Y": 3.7, "Ba–Ba": 3.82, "Y–Y": 3.82}, "lowest_mixture_of_other_formulas": [{"formula": "Ba2YCu4O8", "space_group": "Cmmm", "share_of_atoms": 0.513, "formation_energy_eV_per_atom": -1.899, "structure_is_from": "the Materials Project"}, {"formula": "Ba2Cu3O6", "space_group": "P2/m", "share_of_atoms": 0.188, "formation_energy_eV_per_atom": -1.609, "structure_is_from": "Alexandria"}, {"formula": "BaY2CuO5", "space_group": "Pnma", "share_of_atoms": 0.154, "formation_energy_eV_per_atom": -2.987, "structure_is_from": "the Materials Project"}, {"formula": "Ba4YCu3O9", "space_group": "Pm-3n", "share_of_atoms": 0.145, "formation_energy_eV_per_atom": -2.271, "structure_is_from": "the Materials Project"}], "energy_above_that_mixture_meV_per_atom": 9}, "measured": ["Measured at an unlisted temperature: a = 3.814 Å, b = 3.881 Å and c = 11.639 Å (Capponi et al., Europhysics Letters (EPL), 1987; COD 1001455). The relaxed volume is 0.2% smaller. In the measured cell, the relaxed fractional coordinates put every atom within 0.01 Å of its measured place.", "The measured enthalpy of formation is −2.12 eV per atom, for YBa₂Cu₃O₆.₉₉, by solution calorimetry, taken here to be of the form with space group Pmmm (Hengzhong et al., Journal of Solution Chemistry, 1995).", "The measured isotropic shear modulus is 63.1 GPa, corrected for porosity, extrapolated to 0 K, by ultrasonic pulse-echo measurement, on a polycrystal (Lei and Ledbetter, NISTIR 3980, 1991).", "The measured isotropic Young's modulus is 157.9 GPa, corrected for porosity, extrapolated to 0 K, by ultrasonic pulse-echo measurement, on a polycrystal (Lei and Ledbetter, NISTIR 3980, 1991).", "The measured superconducting critical temperature is 90 K, by magnetisation measurements, on detwinned single crystals (Raichle et al., arXiv:1109.5511, 2011).", "The measured elastic constants include C₁₁ = 231 GPa, C₁₃ = 71 GPa, C₃₃ = 186 GPa and C₄₄ = 49 GPa, at room temperature, by resonant ultrasound spectroscopy, on a single crystal (assessed by Chaudhuri, Applied Mechanics, 2023). In this crystal's measurements, a, b and c should be those of about 3.81, 3.88 and 11.64 Å. They haven't been renamed to suit the calculated cell, which may name its axes otherwise, as may the papers.", "A measured enthalpy of formation is usually for about 298 K, and from the elements in their standard states. It includes zero-point motion and the heat that the compound and its elements take up from 0 K, which a calculated formation energy leaves out.", "Measured: Sommerfeld coefficient 1.25 mJ/(K²·mol of atoms) (nominal O7-δ, calorimetry).", "Measured: Sommerfeld coefficient 1.38 mJ/(K²·mol of atoms) (normal state, above Tc; optimal oxygen content, O7-δ).", "Measured: Sommerfeld coefficient 1.23 mJ/(K²·mol of atoms) (normal state, oxygen-deficient (7-x, x not stated), large uncertainty from phonon subtraction).", "Measured: density 6.383 g/cm³ (X-ray density from unit cell dimensions).", "Measured: density 6.3 g/cm³ (orthorhombic, ceramic, 298 K, theoretical full density, oxygen-deficient O7-y).", "Measured: formation enthalpy -2660 kJ/mol, or -2.12 eV/atom (solution calorimetry).", "Measured: formation enthalpy -2660 kJ/mol (solution calorimetry).", "Measured: volume 13.33 Å³/atom (diffraction).", "Measured: volume 13.24 Å³/atom (diffraction)."], "structure": {"cell": {"a": 3.82, "b": 3.868, "c": 11.638}, "sites": [["Ba", "2q", 0, 0, 0.318], ["Y", "1a", 0, 0, 0], ["Cu", "1h", 0.5, 0.5, 0.5], ["Cu", "2t", 0.5, 0.5, 0.1455], ["O", "1d", 0.5, 0, 0.5], ["O", "2r", 0, 0.5, 0.1222], ["O", "2s", 0.5, 0, 0.1223], ["O", "2t", 0.5, 0.5, 0.3411]], "relaxed_in": "r²SCAN", "before_relaxation": {"source": "a measured one from the Crystallography Open Database", "space_group": "Pmmm", "cell": {"a": 3.814, "b": 3.881, "c": 11.639}, "sites": [["Ba", "2q", 0, 0, 0.3173], ["Y", "1a", 0, 0, 0], ["Cu", "1h", 0.5, 0.5, 0.5], ["Cu", "2t", 0.5, 0.5, 0.1455], ["O", "1d", 0.5, 0, 0.5], ["O", "2r", 0, 0.5, 0.1225], ["O", "2s", 0.5, 0, 0.123], ["O", "2t", 0.5, 0.5, 0.3412]]}}, "notes_on_the_results": {"notes": ["Through its 10 O, Ba shares faces with 4 Ba, 1 Y and 4 Cu, edges with 1 Ba and 4 Cu, and corners with 6 Ba and 4 Y. Through its 8 O, Y shares faces with 2 Ba, edges with 4 Y and 8 Cu, and corners with 8 Ba. Through its 4 O, Cu1 shares edges with 8 Ba, and corners with 4 Cu (Cu–O–Cu 180°). Through its 5 O, Cu2 shares faces with 4 Ba, edges with 4 Y, and corners with 5 Cu (Cu–O–Cu 164 to 180°).", "The relaxed crystal is itself among the listed phases, one from the Materials Project, and the Materials Project or the COD lists a sample in its space group."]}, "run_times": {"relaxation_and_ground_state": ["r²SCAN single point, 6 runs (13 atoms): from 14 s (144 k-points, light settings) to 50 s (144 k-points, spin-polarised, light settings) on 4 vCPUs, summing to 2.6 min.", "r²SCAN single point, 12 runs (spin-polarised): from 11 s (26 atoms, 72 k-points, light settings) to 1.7 min (13 atoms, 486 k-points) on 16 vCPUs, summing to 5.7 min.", "r²SCAN relaxation, 4 runs (5 steps): from 21 s (13 atoms, 486 k-points) to 38 s (13 atoms, 240 k-points, spin-polarised) on 16 vCPUs, summing to 1.9 min.", "r²SCAN single point with band energies (26 atoms, 243 k-points, bands at 110 k-points, spin-polarised): 47 s on 16 vCPUs (AMD EPYC).", "Together these used 2.4 vCPU-hours."]}}